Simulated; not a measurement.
{"material": "amorphous SiO₂/largely crystalline HfO₂ with an oxide layer of 75% Ba and 25% Gd", "family": "dipole layers between amorphous silica and largely crystalline hafnia", "design": {"dopant": "Gd", "codopant": "Ba", "share": 75}, "added_cations_1e14_per_cm2": {"Ba": 5.44, "Gd": 1.81}, "method": "Learned potentials made this structure. NEP89 quenched the two films, and PET-MAD relaxed them, and then, with every mass set to 25 u, melted the middle of the stack at 5000 K, held it at 3200 K for 4.5 ps, cooled it to 1400 K in 9 ps and then to 100 K, and relaxed it. r²SCAN in VASP at 420 eV (PAW, Γ point, dipole correction) then relaxed it for up to 12 steps, towards 0.12 eV/Å. Atoms tagged 0 stayed where the potentials put them, and those tagged 2 moved as one body. A threshold shift is the vacuum step of a blank, which is the same stack with a layer of HfO₂, less this stack's. The learned potential is poor for open 4f shells, so it melted Y in place of Gd, and only the DFT relaxation tells the two apart. There Gd is trivalent, with its 4f electrons held in the core, so their levels are left out of the gap. Our DFT code has no PAW file of Eu, Gd or Yb with 4f in the core, so VASP calculated these cells. The undoped ones are our DFT code's.", "check_against_measurements": "This method missed its check: for six elements, differences between mean shifts were 0.32 V off, where 0.25 was allowed and predicting no change gives 0.44. That supports a large change's direction, and not its size. The other quantities are unchecked. No measured shift was compared for Ba. Measured with Gd alone, in other stacks: about −0.35 V from a cap of unknown dose, though +0.11 V without the gate's silicon overlayer (Caraveo-Frescas et al., Applied Physics Letters, 2012).", "limits": "There is no silicon channel, gate metal or fixed charge, and the layer was put at the interface by hand. The potentials have no explicit long-range electrostatics. PET-MAD's energies favour large dipoles more than r²SCAN's do, so it probably exaggerates differences between layers. The slab's free faces can set its gap. The melt's height is fixed by an assumed volume for each oxide, which the added thickness mostly repeats.", "note": "This is one small glass. Its step scatters from glass to glass by 0.6 to 1.2 V, depending on the layer, so only the mean of many is a prediction. A state's shares are of its weight inside VASP's PAW spheres, and another division would give other shares.", "zero_of_the_shifts": "The blank only adds HfO₂ to HfO₂, which should shift nothing, yet its vacuum step lies 0.26 ± 0.05 V from that of the stack with no layer, for an unknown cause. So the zero of these shifts is unsure by about that much, and those from the blank were mostly more negative than the measured ones.", "threshold_shift_of_all_cells_V": {"mean": -1.005, "standard_error": 0.079, "cells": 126, "mean_from_the_stack_with_no_layer": -0.74}, "r2SCAN": {"vacuum_step_hafnia_less_silica_eV": 0.549, "slab_gap_eV": 3.678, "highest_filled_state_shares": {"O": 0.92, "Si": 0.0, "Hf": 0.07, "Ba": 0.01, "Gd": 0.0}, "lowest_empty_state_shares": {"O": 0.6, "Si": 0.35, "Hf": 0.01, "Ba": 0.01, "Gd": 0.03}, "threshold_shift_V": -1.963, "largest_force_left_eV_per_angstrom": 0.282, "dopants": {"Ba": {"effective_coordination_number": 6.11, "oxygen_bond_angstrom": 2.742, "share_of_its_oxygens_on_Si": 0.47, "share_of_its_oxygens_on_Hf": 0.59}, "Gd": {"effective_coordination_number": 4.99, "oxygen_bond_angstrom": 2.254, "share_of_its_oxygens_on_Si": 0.67, "share_of_its_oxygens_on_Hf": 0.44}}, "Si_O_Si_bridges": 43, "oxygens_on_one_Si": 10, "O_O_bonds": 0}, "structure_from_the_learned_potentials": {"cell_angstrom": [10.5, 10.5, 29.0], "elements": "O O O O O Si Si O Si Si Si O Si Si O O O Si O Si Si O O Si Si Si O O O O O Si O O O O O O O O Si O O O Si O O O O O O O O Si O O O Si Si O Si Si Si O Si O Si O O O O O Hf O O O Hf O Hf O O O O O O O Hf O O O Hf Hf O O O O Hf O O O O O O Hf Hf O Hf O Hf O O Hf O O Hf Hf O O Hf O Hf O Hf O Hf O Hf O O Hf O Hf O O Hf O O O O O O O Hf Hf O Ba Ba O O O O Ba Gd Ba O O Gd Ba Ba O O", "tags": "10101100000011110010110100110001001100111010000101011100101101001011011021122222121211221221222121211111111222211122211221121112221212122121121111111111111111111", "positions_angstrom": [[9.91, 7.18, 10.339], [6.463, 9.793, 5.05], [8.378, 5.766, 11.985], [7.145, 3.904, 5.431], [5.273, 3.437, 13.418], [9.339, 0.696, 8.794], [5.062, 9.721, 5.888], [4.737, 3.018, 5.974], [2.286, 0.317, 5.968], [1.471, 7.931, 7.237], [6.609, 5.971, 8.323], [3.157, 4.156, 7.704], [2.222, 5.248, 11.729], [9.729, 5.759, 11.091], [1.267, 8.184, 8.867], [2.729, 3.838, 12.442], [5.326, 6.929, 7.949], [5.747, 4.28, 6.166], [2.909, 6.541, 12.31], [3.699, 2.698, 7.164], [0.227, 8.57, 10.058], [4.515, 2.553, 10.994], [3.79, 0.089, 5.332], [4.044, 2.799, 12.593], [8.681, 3.822, 5.999], [6.807, 9.943, 8.317], [9.81, 9.841, 9.538], [7.201, 0.317, 11.56], [4.597, 8.189, 5.778], [6.177, 4.528, 7.717], [0.676, 4.201, 8.343], [3.662, 1.726, 9.81], [8.748, 3.639, 7.619], [8.982, 10.395, 5.111], [0.55, 5.244, 11.895], [6.754, 5.928, 9.944], [1.889, 9.407, 6.679], [8.011, 6.479, 7.603], [9.712, 2.117, 9.54], [7.692, 0.766, 8.756], [2.16, 4.084, 8.977], [4.516, 2.015, 8.383], [3.616, 1.399, 13.249], [9.978, 0.842, 7.327], [9.97, 1.032, 5.711], [5.452, 10.163, 7.427], [8.366, 7.775, 5.288], [2.284, 2.607, 9.632], [2.732, 6.909, 6.984], [0.799, 9.034, 11.538], [0.962, 0.732, 5.104], [3.352, 0.268, 10.296], [5.177, 9.383, 12.24], [0.083, 9.581, 13.057], [9.45, 2.54, 5.352], [2.49, 1.681, 6.841], [5.768, 5.957, 12.429], [7.912, 9.303, 5.629], [6.959, 6.483, 11.537], [7.322, 8.062, 11.605], [9.066, 6.73, 6.343], [8.05, 0.771, 12.906], [4.341, 6.862, 6.639], [4.889, 5.607, 5.734], [6.442, 9.386, 11.278], [9.337, 5.275, 5.661], [9.788, 3.604, 8.845], [6.292, 9.261, 9.663], [0.046, 7.358, 6.673], [2.446, 5.188, 10.101], [9.29, 4.58, 10.026], [7.828, 9.237, 7.263], [9.586, 9.329, 22.41], [4.176, 5.774, 20.327], [9.857, 1.171, 15.721], [0.199, 0.579, 22.13], [6.918, 7.578, 23.501], [5.766, 2.328, 23.94], [4.327, 2.327, 22.421], [2.958, 9.32, 23.883], [1.715, 8.952, 19.588], [0.514, 5.829, 23.946], [3.71, 2.214, 20.096], [5.767, 5.832, 23.94], [6.187, 5.046, 16.111], [1.329, 0.855, 18.348], [6.919, 4.079, 23.506], [2.957, 5.823, 23.894], [10.351, 7.7, 17.559], [0.2, 4.077, 22.134], [9.584, 2.329, 22.413], [3.193, 7.512, 19.818], [2.921, 0.577, 21.935], [5.447, 4.077, 22.124], [2.958, 2.319, 23.899], [6.82, 2.357, 15.854], [9.585, 5.829, 22.409], [6.702, 7.471, 17.949], [0.515, 2.326, 23.95], [3.903, 4.524, 18.013], [9.406, 3.95, 17.862], [9.188, 2.355, 20.278], [9.533, 9.318, 20.239], [7.96, 0.837, 16.209], [2.989, 4.062, 19.754], [5.98, 7.547, 14.665], [0.051, 7.647, 19.479], [5.448, 7.575, 22.115], [4.33, 5.825, 22.42], [2.924, 7.565, 21.934], [8.206, 2.332, 23.878], [5.579, 9.163, 18.289], [4.178, 7.475, 18.076], [1.347, 3.545, 18.893], [1.667, 7.574, 23.519], [1.665, 4.074, 23.526], [8.174, 4.079, 21.921], [1.638, 6.312, 19.418], [4.283, 6.7, 13.88], [8.174, 0.583, 21.921], [6.915, 0.579, 23.504], [9.525, 5.938, 20.217], [2.885, 0.338, 19.511], [8.206, 9.329, 23.871], [5.61, 5.766, 17.921], [6.79, 4.703, 19.079], [8.461, 0.436, 19.842], [2.922, 4.066, 21.942], [0.516, 9.326, 23.947], [4.331, 9.325, 22.412], [7.483, 0.035, 14.22], [1.667, 0.575, 23.522], [4.261, 9.291, 20.218], [0.202, 7.579, 22.125], [8.6, 4.259, 19.623], [5.767, 9.329, 23.933], [8.206, 5.832, 23.873], [3.94, 10.439, 17.864], [8.177, 7.576, 21.918], [8.84, 1.06, 17.995], [6.711, 10.293, 19.425], [5.445, 0.579, 22.119], [0.194, 2.388, 17.628], [6.987, 3.912, 14.662], [1.332, 10.419, 13.637], [7.005, 3.061, 10.669], [3.954, 2.921, 16.089], [6.489, 9.93, 16.591], [7.991, 2.377, 13.017], [8.744, 4.615, 14.69], [3.525, 8.601, 14.208], [8.342, 7.069, 15.741], [5.491, 9.51, 14.619], [1.288, 9.649, 16.246], [1.328, 3.056, 16.137], [9.55, 0.269, 12.561], [3.004, 9.899, 12.314], [1.514, 5.571, 16.869], [0.18, 2.78, 13.877], [3.448, 5.525, 15.118], [10.03, 8.498, 14.062]]}, "structure_after_r2SCAN": {"cell_angstrom": [10.5, 10.5, 29.0], "elements": "O O O O O Si Si O Si Si Si O Si Si O O O Si O Si Si O O Si Si Si O O O O O Si O O O O O O O O Si O O O Si O O O O O O O O Si O O O Si Si O Si Si Si O Si O Si O O O O O Hf O O O Hf O Hf O O O O O O O Hf O O O Hf Hf O O O O Hf O O O O O O Hf Hf O Hf O Hf O O Hf O O Hf Hf O O Hf O Hf O Hf O Hf O Hf O O Hf O Hf O O Hf O O O O O O O Hf Hf O Ba Ba O O O O Ba Gd Ba O O Gd Ba Ba O O", "tags": "10101100000011110010110100110001001100111010000101011100101101001011011021122222121211221221222121211111111222211122211221121112221212122121121111111111111111111", "positions_angstrom": [[9.904, 7.156, 10.284], [6.463, 9.793, 5.05], [8.408, 5.778, 11.992], [7.145, 3.904, 5.431], [5.475, 3.334, 13.284], [9.332, 0.689, 8.795], [5.062, 9.721, 5.888], [4.737, 3.018, 5.974], [2.286, 0.317, 5.968], [1.471, 7.931, 7.237], [6.609, 5.971, 8.323], [3.157, 4.156, 7.704], [2.29, 5.361, 11.663], [9.761, 5.763, 11.098], [1.28, 8.177, 8.844], [2.893, 3.986, 12.355], [5.326, 6.929, 7.949], [5.747, 4.28, 6.166], [2.914, 6.728, 12.151], [3.699, 2.698, 7.164], [0.219, 8.544, 10.012], [4.536, 2.54, 10.951], [3.79, 0.089, 5.332], [4.116, 2.85, 12.557], [8.681, 3.822, 5.999], [6.807, 9.943, 8.317], [9.796, 9.808, 9.489], [7.252, 0.295, 11.432], [4.597, 8.189, 5.778], [6.177, 4.528, 7.717], [0.676, 4.201, 8.343], [3.664, 1.728, 9.802], [8.748, 3.639, 7.619], [8.982, 10.395, 5.111], [0.619, 5.292, 11.862], [6.843, 5.927, 9.907], [1.889, 9.407, 6.679], [8.011, 6.479, 7.603], [9.726, 2.104, 9.531], [7.687, 0.77, 8.726], [2.162, 4.096, 8.974], [4.516, 2.015, 8.383], [3.555, 1.486, 13.189], [9.978, 0.842, 7.327], [9.97, 1.032, 5.711], [5.452, 10.163, 7.427], [8.366, 7.775, 5.288], [2.285, 2.624, 9.643], [2.732, 6.909, 6.984], [0.853, 8.986, 11.447], [0.962, 0.732, 5.104], [3.354, 0.252, 10.222], [5.243, 9.363, 12.238], [0.129, 9.507, 12.949], [9.45, 2.54, 5.352], [2.49, 1.681, 6.841], [5.713, 5.947, 12.221], [7.912, 9.303, 5.629], [7.002, 6.484, 11.492], [7.38, 8.054, 11.556], [9.066, 6.73, 6.343], [8.136, 0.683, 12.77], [4.341, 6.862, 6.639], [4.889, 5.607, 5.734], [6.48, 9.367, 11.247], [9.337, 5.275, 5.661], [9.79, 3.598, 8.853], [6.28, 9.221, 9.633], [0.046, 7.358, 6.673], [2.468, 5.248, 10.032], [9.326, 4.555, 10.059], [7.828, 9.237, 7.263], [10.031, 8.838, 21.941], [4.64, 5.319, 19.825], [9.946, 1.133, 15.272], [0.644, 0.088, 21.662], [7.362, 7.087, 23.032], [6.211, 1.837, 23.472], [4.772, 1.836, 21.952], [3.403, 8.829, 23.414], [2.136, 8.499, 19.055], [0.959, 5.338, 23.477], [4.03, 1.757, 19.55], [6.212, 5.341, 23.472], [6.438, 4.81, 15.947], [1.978, 0.484, 17.724], [7.363, 3.588, 23.037], [3.402, 5.332, 23.425], [10.645, 7.156, 17.242], [0.644, 3.586, 21.665], [10.028, 1.838, 21.944], [3.573, 7.061, 19.374], [3.366, 0.086, 21.466], [5.891, 3.586, 21.656], [3.402, 1.828, 23.43], [6.982, 1.964, 15.831], [10.03, 5.338, 21.94], [7.088, 6.944, 17.922], [0.959, 1.835, 23.481], [4.178, 4.051, 17.624], [9.674, 3.345, 17.441], [9.627, 1.842, 19.81], [9.969, 8.809, 19.817], [8.263, 0.494, 15.993], [3.246, 3.638, 19.342], [6.046, 7.446, 14.502], [0.435, 7.124, 19.128], [5.893, 7.084, 21.646], [4.774, 5.334, 21.951], [3.369, 7.074, 21.466], [8.65, 1.841, 23.409], [6.07, 8.66, 18.025], [4.568, 7.058, 17.671], [1.636, 3.068, 18.478], [2.111, 7.083, 23.051], [2.109, 3.583, 23.057], [8.619, 3.588, 21.452], [2.052, 5.8, 19.081], [4.349, 6.717, 13.7], [8.619, 0.092, 21.452], [7.36, 0.088, 23.035], [9.937, 5.415, 19.768], [3.362, -0.13, 19.013], [8.65, 8.838, 23.402], [5.889, 5.298, 17.814], [7.148, 4.107, 18.761], [8.928, -0.056, 19.424], [3.366, 3.575, 21.473], [0.96, 8.835, 23.479], [4.776, 8.834, 21.943], [7.565, -0.1, 14.043], [2.111, 0.084, 23.053], [4.699, 8.828, 19.758], [0.647, 7.088, 21.657], [8.975, 3.737, 19.229], [6.211, 8.838, 23.465], [8.651, 5.341, 23.404], [4.5, 9.976, 17.339], [8.621, 7.085, 21.45], [9.548, 0.291, 17.572], [7.137, 9.984, 19.01], [5.889, 0.088, 21.65], [0.533, 1.897, 17.176], [7.186, 3.553, 14.636], [1.369, 10.321, 13.566], [6.989, 3.111, 10.753], [4.108, 2.081, 16.133], [7.118, 9.322, 16.379], [8.087, 2.28, 12.902], [8.879, 4.38, 14.503], [3.572, 8.578, 14.189], [8.431, 6.82, 15.535], [5.577, 9.43, 14.718], [1.578, 9.033, 15.971], [1.646, 2.646, 15.735], [9.621, 0.175, 12.381], [3.063, 9.862, 12.264], [1.726, 5.083, 16.502], [0.395, 2.636, 13.552], [3.511, 5.506, 14.826], [10.069, 8.378, 13.893]]}, "run_times": ["melt and quench of 2 cells with the learned potential PET-MAD, 64 runs (161 atoms): 1,948 to 7,378 s each on 4 vCPUs (AMD EPYC, Intel Xeon).", "r²SCAN relaxation in VASP, 126 runs (161 atoms): 1,208 to 7,001 s each on 16 vCPUs (AMD EPYC, Intel Xeon).", "HSE06 single point in VASP, 4 runs (161 atoms): 1,937 to 2,268 s each on 16 vCPUs (AMD EPYC)."]}